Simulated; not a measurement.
{"formula": "AcCoGeH", "space_group": "P4/nmm", "property": "relaxed structure and formation energy", "method": {"name": "r²SCAN", "program": "dft", "known_error": "On magnetic metals in our tests, it missed measured formation enthalpies by 0.08 eV per atom and volumes by 2% on average."}, "notes": ["A learned potential took the relaxation's first steps, and DFT finished it. No distortion of lower symmetry was looked for, except any that an order of spins or orbitals brings, so the crystal may be unstable against one.", "The values with spin–orbit coupling rest on a further run, with no atom moved and the spins started along c. All the others leave it out.", "The hull is built from a list of measured and predicted phases of these elements, in the same method. Most of those were relaxed by a learned potential and then loosely by DFT, which in a few left the potential's cell as it was.", "In our tests the cohesive energies of 22 transition metals missed by 0.4 eV per atom on average, and a compound carries its elements' errors in proportion.", "The states at the Fermi level are averaged over about 0.1 eV.", "The formation energy leaves out zero-point energy, which matters with so much hydrogen.", "Our list of phases has no other structure of this formula, so none was compared.", "Actinium has no stable isotope, so this crystal is radioactive.", "r²SCAN can give a metal moments that are too large, or that the real one lacks, and can choose the wrong order.", "r²SCAN puts the magnetic metals Cr, Fe and Co too low in energy beside many of their compounds, so this crystal's energy above the hull may be too high."], "caution": "Some of these results are doubtful; see the notes after them.", "structure": {"origin_choice": 2, "cell": {"a": 4.19, "c": 8.239}, "sites": [["Ac", "2c", 0.25, 0.25, 0.3157], ["Co", "2a", 0.75, 0.25, 0], ["Ge", "2c", 0.25, 0.25, 0.8628], ["H", "2b", 0.75, 0.25, 0.5]], "relaxed_in": "r²SCAN", "before_relaxation": {"source": "a calculated one from the Alexandria database", "space_group": "P4/nmm", "origin_choice": 2, "cell": {"a": 4.103, "c": 8.452}, "sites": [["Ac", "2c", 0.25, 0.25, 0.3208], ["Co", "2a", 0.75, 0.25, 0], ["Ge", "2c", 0.25, 0.25, 0.8574], ["H", "2b", 0.75, 0.25, 0.5]]}}, "values": {"formation_energy_eV_per_atom": -0.589, "energy_above_hull_meV_per_atom": 34, "cohesive_energy_eV_per_atom": 4.21, "band_gap_eV": 0.0, "states_at_fermi_level_per_eV_per_atom": 0.4, "unenhanced_sommerfeld_coefficient_mJ_per_K2_per_mol_of_atoms": 0.95, "density_g_per_cm3": 8.26, "volume_Å3_per_atom": 18.08, "magnetic_order": "antiferromagnetic", "kind_of_order_is_decided_in_this_method": true, "net_moment_μB_per_formula_unit": 0.0, "formation_energy_with_spin_orbit_eV_per_atom": -0.59, "band_gap_with_spin_orbit_eV": 0.0, "states_at_fermi_level_with_spin_orbit_per_eV_per_atom": 0.4, "dimensions_of_bonding": 3, "is_polar": false, "nearest_neighbours_Å": {"Co–Ge": 2.38, "Ac–H": 2.59}, "neighbours": {"Ac": "4 H at 2.59 Å, 4 Ge at 3.31 Å, 4 Co at 3.34 Å and 8 Ac (4 at 4.19 and 4 at 4.24 Å) [1 more Ge at 3.73 Å]", "Co": "4 Ge at 2.38 Å, 4 Co at 2.96 Å and 4 Ac at 3.34 Å", "Ge": "4 Co at 2.38 Å and 4 Ac at 3.31 Å [1 more Ac at 3.73 Å]", "H": "4 Ac at 2.59 Å [HAc₄ tetrahedron]"}, "shortest_distances_of_other_pairs_Å": {"Ge–Ge": 3.73}, "lowest_mixture_of_other_formulas": [{"formula": "AcGeH", "space_group": "Cmcm", "share_of_atoms": 0.75, "formation_energy_eV_per_atom": -0.83, "structure_is_from": "Alexandria"}, {"formula": "Co", "share_of_atoms": 0.25}], "energy_above_that_mixture_meV_per_atom": 34}, "notes_on_the_results": {"notes": ["Through its 4 H, Ac shares edges with 4 Ac, and corners with 4 Ac (Ac–H–Ac 108°). That count leaves out Co and Ge.", "The formation energy is relative to fcc Ac, ferromagnetic fcc Co (lower in r²SCAN than its usual form), diamond Ge and H₂ molecules.", "The relaxed crystal is itself among the listed phases, one built by analogy with a form of CeCoGeH.", "In its magnetic order, a distortion strains the crystal by up to 1.0%, which is averaged out in the structure that is given."]}, "run_times": {"relaxation_and_ground_state": ["The learned potential PET-OMat, first guess at the structure, which DFT may not use (8 atoms): 7 s on 4 vCPUs (Intel Xeon).", "r²SCAN single point, 10 runs: from 6 s (8 atoms, 216 k-points, light settings) to 39 s (16 atoms, 144 k-points, spin-polarised, light settings) on 4 vCPUs (AMD EPYC), summing to 3.2 min.", "r²SCAN single point, 9 runs (spin-polarised): from 20 s (16 atoms, 108 k-points, light settings) to 74 s (16 atoms, 144 k-points, light settings) on 16 vCPUs, summing to 7.5 min.", "r²SCAN relaxation, 6 runs (spin-polarised): from 51 s (8 atoms, 294 k-points, 10 steps) to 5.2 min (32 atoms, 100 k-points, 6 steps) on 16 vCPUs, summing to 15 min.", "r²SCAN single point with band energies (32 atoms, 144 k-points, bands at 95 k-points, spin-polarised): 6.2 min on 16 vCPUs (Intel Xeon).", "r²SCAN single point with density of states (32 atoms, 35 k-points, 280-point k-mesh for the density of states, spin-polarised): 53 s on 16 vCPUs (AMD EPYC).", "r²SCAN+SOC single point with density of states (32 atoms, 35 k-points, 280-point k-mesh for the density of states): 19 min on 16 vCPUs (AMD EPYC).", "Together these used 13 vCPU-hours."]}}